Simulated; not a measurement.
{"formula": "Mg8Au2In", "space_group": "Imm2", "property": "electric field gradients and quadrupole couplings", "method": {"name": "r²SCAN", "program": "dft", "known_error": "These runs use's own PAW data, which differ from the ground state's."}, "notes": ["The gradients are for atoms at rest. Vzz is the tensor's principal value of largest size. A coupling is the size of eQVzz/h, for the isotope's tabulated quadrupole moment Q (Stone, IAEA, INDC(NDS)-0833, 2021). A site's number counts its element's sites in the structure's order.", "Spin–orbit coupling is left out, which can move the gradients at and beside Au and In. In our tests it moved some heavy elements' by next to nothing, and Bi's in Bi₂Se₃ by over half."], "caution": "Some of these results are doubtful; see the notes after them.", "structure": {"cell": {"a": 4.701, "b": 14.289, "c": 6.738}, "sites": [["Mg", "2a", 0, 0, 0], ["Mg", "2b", 0, 0.5, 0.2166], ["Mg", "4d", 0, 0.1673, 0.6819], ["Mg", "4d", 0, 0.2049, 0.1349], ["Mg", "4d", 0, 0.3858, 0.8278], ["Au", "4d", 0, 0.3382, 0.4336], ["In", "2a", 0, 0, 0.4298]], "relaxed_in": "r²SCAN", "starting_structure": "a calculated one from the Alexandria database"}, "values": {"sites": {"Mg1": {"Vzz_1e21_V_per_m2": 0.51, "asymmetry": 0.17, "isotope": "25Mg", "quadrupole_coupling_size_MHz": 2.43, "highest_NQR_line_MHz": 0.725}, "Mg2": {"Vzz_1e21_V_per_m2": 0.78, "asymmetry": 0.73, "isotope": "25Mg", "quadrupole_coupling_size_MHz": 3.74, "highest_NQR_line_MHz": 1.03}, "Mg3": {"Vzz_1e21_V_per_m2": 0.29, "asymmetry": 0.77, "isotope": "25Mg", "quadrupole_coupling_size_MHz": 1.37, "highest_NQR_line_MHz": 0.378}, "Mg4": {"Vzz_1e21_V_per_m2": 1.89, "asymmetry": 0.13, "isotope": "25Mg", "quadrupole_coupling_size_MHz": 9.08, "highest_NQR_line_MHz": 2.71}, "Mg5": {"Vzz_1e21_V_per_m2": 1.6, "asymmetry": 0.82, "isotope": "25Mg", "quadrupole_coupling_size_MHz": 7.69, "highest_NQR_line_MHz": 2.1}, "Au": {"Vzz_1e21_V_per_m2": 7.37, "asymmetry": 0.3, "Vzz_axis": "at 46° to its shortest bond (to Mg)", "isotope": "197Au", "quadrupole_coupling_size_MHz": 97.5, "highest_NQR_line_MHz": 49.5}, "In": {"Vzz_1e21_V_per_m2": -4.2, "asymmetry": 0.22, "isotope": "115In", "quadrupole_coupling_size_MHz": 78.5, "highest_NQR_line_MHz": 13.0}}}, "ground_state": {"method": "r²SCAN", "program": "dft", "energy_above_hull_meV_per_atom": 46, "magnetic_order": "none"}, "notes_on_the_results": {"notes": ["By Löwdin's projections in the DFT code, Au's d orbitals hold 9.82 electrons, and dxy + dx²−y² − (dxz + dyz)/2 − dz² is −0.02, with z along the axis of Vzz. These counts move charge from anions to cations, so they compare only between sites with like neighbours, and to about 0.03 electron. A positive imbalance makes Vzz more positive, but uneven p orbitals, which aren't counted, often outweigh it.", "The gradient at Au is less sure than the known error says. Those of linear gold(I) were 11 to 38% too small, and those of square-planar gold(III) up to 1.9 mm/s off, most of all where the measured one is near zero.", "At Mg1, Mg2, Mg3, Mg4, Mg5 and In, a coarser mesh of k-points may change the gradient by up to a quarter, or by 0.04 × 10²¹ V/m² where it is small.", "Where the asymmetry is near 1, Vzz's sign and axis say little.", "The remaining notes are on the crystal's structure and ground state.", "The crystal's relaxation began in space group C2 with 11 atoms in the primitive cell, and ended within 0.03 Å of the higher symmetry of space group Imm2."]}, "run_times": {"this_property": ["r²SCAN single point with electric field gradients (11 atoms, 960 k-points): 64 s on 4 vCPUs (AMD EPYC).", "r²SCAN single point with electric field gradients on a coarser k-mesh as a check (11 atoms, 384 k-points): 55 s on 4 vCPUs (Intel Xeon).", "r²SCAN single point (11 atoms, 384 k-points): 21 s on 16 vCPUs (AMD EPYC).", "Together these used 14 vCPU-minutes."]}}